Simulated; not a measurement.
{"formula": "SrRhZn", "space_group": "Pnma", "property": "plasma frequency and Fermi velocity", "method": {"name": "r²SCAN", "program": "The DFT code and BoltzTraP2 26.3.1", "known_error": "In our tests on 28 metals, its plasma frequencies missed the measured ones by 13% in the median and were mostly too high, most of all in the magnets Fe and FeSn, at 1.7 and 2.6 times the measured."}, "notes": ["BoltzTraP2 interpolated the bands from 980 irreducible k-points. The sums over the Fermi surface are at 300 K, without spin–orbit coupling. The plasma frequency is Drude's, unscreened. All electrons are taken to have one mean free path λ, which isn't calculated. Correlations that make electrons heavier are left out."], "caution": "The crystal's structure or ground state is in some doubt; see the notes after the results.", "values": {"plasma_frequency_eV": 3.54, "rms_fermi_velocity_1e5_m_per_s": 4.95, "resistivity_times_mean_free_path_1e-16_ohm_m2": 20.3, "lowest_plasma_frequency_eV": 2.98, "highest_plasma_frequency_eV": 3.86, "resistivity_times_mean_free_path_along_best_axis_1e-16_ohm_m2": 17.3, "resistivity_times_mean_free_path_along_worst_axis_1e-16_ohm_m2": 28.4}, "structure": {"cell": {"a": 7.476, "b": 4.513, "c": 7.49}, "sites": [["Sr", "4c", 0.0098, 0.25, 0.1917], ["Rh", "4c", 0.3228, 0.25, 0.9138], ["Zn", "4c", 0.1743, 0.25, 0.5897]], "relaxed_in": "r²SCAN", "starting_structure": "a calculated one from the Alexandria database"}, "ground_state": {"method": "r²SCAN", "program": "dft", "energy_above_hull_meV_per_atom": 61, "magnetic_order": "none"}, "notes_on_the_results": {"notes": ["The plasma frequency is 3.86 eV along b, 3.73 along c and 2.98 along a, with a root mean square of 3.54. On their own k-mesh, these sums have 0.41 states per eV and atom at the Fermi level.", "The resistivity times λ is 17.3 × 10⁻¹⁶ Ω m² along b, 18.3 along c and 28.4 along a, with a harmonic mean of 20.3.", "The remaining notes are on the crystal's structure and ground state.", "Another structure of this formula, one built by analogy with a form of BaRhZn, in space group P4/nmm, lies 50 meV per atom below the crystal."]}, "run_times": {"this_property": ["r²SCAN single point with band energies, 7 runs (12 atoms, 180 k-points): from 7 s (bands at 63 k-points) to 40 s (bands at 980 k-points) on 16 vCPUs, summing to 1.9 min.", "BoltzTraP2, band interpolation and Boltzmann transport, 4 runs (12 atoms): from 4 s (6 bands, 63 irreducible k-points) to 6 s (6 bands, 980 irreducible k-points) on 4 vCPUs (AMD EPYC), summing to 20 s.", "Together these used 33 vCPU-minutes."]}}